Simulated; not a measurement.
{"formula": "Ga7AlO12", "space_group": "P-1", "property": "a calculation that gave no result", "of": {"calculation": "a search for hops corrected by DFT", "settings": {"ion": "O", "by": "vacancy", "directions": 1}}, "method": {"name": "a search for hops corrected by DFT, for the crystal as relaxed in r²SCAN", "program": "UPET 0.3.1, and the DFT code"}, "notes": ["The remaining notes are on the crystal's structure and ground state.", "The gap in r²SCAN is typically 20 to 30% too narrow, by our tests."], "structure": {"cell": {"a": 7.48, "b": 7.593, "c": 8.363, "alpha": 72.73, "beta": 75.3, "gamma": 67.4}, "sites": [["Ga", "2i", 0.0273, 0.291, 0.2881], ["Ga", "2i", 0.0935, 0.0899, 0.7048], ["Ga", "2i", 0.1635, 0.6586, 0.0444], ["Ga", "2i", 0.2259, 0.4576, 0.4614], ["Ga", "2i", 0.2768, 0.0415, 0.0368], ["Ga", "2i", 0.3427, 0.8434, 0.4545], ["Ga", "2i", 0.4102, 0.4113, 0.7969], ["Al", "2i", 0.4709, 0.21, 0.2102], ["O", "2i", 0.0376, 0.3103, 0.5267], ["O", "2i", 0.0516, 0.276, 0.0557], ["O", "2i", 0.1235, 0.8831, 0.618], ["O", "2i", 0.1249, 0.8677, 0.1315], ["O", "2i", 0.197, 0.4721, 0.6954], ["O", "2i", 0.2207, 0.4358, 0.2195], ["O", "2i", 0.2924, 0.0622, 0.2753], ["O", "2i", 0.3099, 0.0189, 0.8047], ["O", "2i", 0.3752, 0.6338, 0.3697], ["O", "2i", 0.3802, 0.6229, 0.878], ["O", "2i", 0.4496, 0.2231, 0.4359], ["O", "2i", 0.4619, 0.1936, 0.9779]], "relaxed_in": "r²SCAN", "starting_structure": "an ordered model of a disordered alloy, made by putting other elements into a structure from the Materials Project or the Crystallography Open Database and relaxing it with the learned potential PET-OMat"}, "ground_state": {"method": "r²SCAN", "program": "dft", "energy_above_hull_meV_per_atom": 2, "magnetic_order": "none"}, "notes_on_the_results": {"notes": ["No barrier is given for O by vacancies, since DFT moves the vacancy's atoms so far from the learned potential's places that it may be another one. The search ran in the learned potential PET-MAD, in a supercell of 80 atoms that repeats every 8.4 Å, with the crystal's lattice held. The vacancy is made by removing O²⁻, against a uniform background charge. As the potential relaxes it in this supercell, without DFT, the vacancy is lowest at O4. It is 0.01 eV higher at O3, 0.04 eV higher at O9, 0.13 eV higher at O10 and 0.56 eV higher at O2. In r²SCAN, O2 is the lowest, and O1 is 0.01 eV higher, O5 is 0.01 eV higher, O11 is 0.03 eV higher, O8 is 0.08 eV higher, O6 is 0.12 eV higher, O12 is 0.13 eV higher, O7 is 0.14 eV higher, O3 is 0.71 eV higher, O9 is 0.90 eV higher, O4 is 0.96 eV higher and O10 is 1.02 eV higher. As DFT relaxed O4, an atom moved 0.8 Å, so its energy may be another form's. As DFT relaxed O3, an atom moved 0.9 Å, so its energy may be another form's. As DFT relaxed O9, an atom moved 0.9 Å, so its energy may be another form's. As DFT relaxed O10, an atom moved 0.8 Å, so its energy may be another form's. As DFT relaxed O2, an atom moved 1.3 Å, so its energy may be another form's. As DFT relaxed O5, an atom moved 1.3 Å, so its energy may be another form's. As DFT relaxed O8, an atom moved 1.4 Å, so its energy may be another form's. As DFT relaxed O11, an atom moved 1.4 Å, so its energy may be another form's. As DFT relaxed O6, an atom moved 1.3 Å, so its energy may be another form's. As DFT relaxed O12, an atom moved 1.3 Å, so its energy may be another form's. Energies are counted from the vacancy's lowest form, and the potential's values, in the same supercell, are in brackets. Those values and all of the potential's other figures below come from structures that the potential relaxed and DFT didn't. The potential's figures are counted from its own lowest form, which it puts 0.56 eV below the one that is lowest in r²SCAN. The vacancy's hops calculated in r²SCAN are one from O2 to O5, of 3.02 Å along [−1 1 1], with its saddle at 1.38 eV (1.93); one from O5 to O11, of 3.08 Å along [−1 1 1], at 1.46 eV (2.10); one from O11 to O8, of 2.91 Å along [−1 1 1], at 1.53 eV (2.05); one from O2 to O8, of 3.07 Å along [−1 1 1], at 1.59 eV (2.12). For the form that is 0.14 eV higher, DFT's energy is that of a structure which the potential relaxed and DFT didn't. The potential's own energies, on structures that it relaxed and DFT didn't, give 2.12 eV in this supercell. Taken as they stand, DFT's give a path along [−1 1 1] at 1.59 eV. That figure fails a check, so it may be far off, and doesn't count as a value. The potential's own figures are also in doubt, since the vacancy's forms shift against each other by 1.59 eV between supercells of 80 and 320 atoms. Within one search, any second potential only recalculates the energies, with no atom moved, and its figures aren't given here."]}, "run_times": {"this_calculation": ["The learned potential PET-MAD, relaxations and nudged elastic bands for a vacancy's hops, then single points of the smaller cell in PET-OMat (79 atoms, at least 55 paths, minima and saddles relaxed again with 319 atoms): 1.9 h on 16 vCPUs (AMD EPYC).", "The learned potential PET-MAD, finite-difference Hessian to precondition DFT's steps, 16 runs (79 atoms): 47 to 99 s each on 4 vCPUs, summing to 19 min.", "r²SCAN single point, 115 runs (79 atoms, 1 k-point, charged cell): 16 to 29 s each on 4 vCPUs (AMD EPYC), summing to 41 min.", "Together these used 34 vCPU-hours."]}}